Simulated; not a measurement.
{"formula": "Hf3ZrAg2", "space_group": "P4mm", "property": "orbital make-up of the electronic states", "method": {"name": "r²SCAN, with Löwdin's projections of the states", "program": "our DFT code", "known_error": "In our tests on 61 crystals, our DFT code and VASP agreed within 0.05 eV on a centre and 1 point on a share nine times in ten, but another choice of orbitals often changes a share by 10 to 60% of itself, and typically moves a centre by 0.1 eV, or by 0.3 for an early metal's d and 0.7 for a metal's p."}, "notes": ["Our DFT code projects the states on free atoms' orbitals, made orthogonal by Löwdin's method, and our own script averages over energy, so counts and shares are approximate.", "A shell's centre is the mean energy of the middle 80% of its filled states, over all its element's atoms, and its marks are the means around their 10% and 90% points. Its count includes its share of the bonds, so a formally empty shell has one too.", "Energies are from the Fermi level, and states are counted down to −12 eV, or −17 for Hf 5d and Zr 4d. A shell may have gaps between its marks, so its centre is a mean and needn't be a level. Weight in a distant band can pull a mark far out, and the centre too.", "Densities of states are of both spins, and are converged to about 5%, except beside narrow peaks and in dips. Those at the Fermi level are averaged over about 0.1 eV, so beside a steep edge they take in its tail.", "These states are calculated without spin–orbit coupling, which would split Hf 5d."], "caution": "Some of these results are doubtful; see the notes after them.", "structure": {"cell": {"a": 3.222, "c": 11.944}, "sites": [["Hf", "1a", 0, 0, 0], ["Hf", "1a", 0, 0, 0.3256], ["Hf", "1b", 0.5, 0.5, 0.4955], ["Zr", "1b", 0.5, 0.5, 0.8261], ["Ag", "1a", 0, 0, 0.6559], ["Ag", "1b", 0.5, 0.5, 0.162]], "relaxed_in": "r²SCAN", "starting_structure": "a calculated one from the Open Quantum Materials Database"}, "values": {"filled_shells": {"Hf 5d": {"electrons_per_atom": 3.1, "centre_eV": -1.77, "lower_mark_eV": -4.7, "upper_mark_eV": -0.6}, "Zr 4d": {"electrons_per_atom": 3.1, "centre_eV": -1.61, "lower_mark_eV": -4.1, "upper_mark_eV": -0.6}, "Ag 4d": {"electrons_per_atom": 9.7, "centre_eV": -5.49, "lower_mark_eV": -6.0, "upper_mark_eV": -4.5}}, "states_at_the_fermi_level_per_eV_per_atom": 0.4, "mean_states_per_eV_per_atom_in_ranges_from_the_fermi_level": {"−1.5 to 0 eV": 0.85, "−0.3 to 0 eV": 0.42, "0 to 0.3 eV": 0.37, "0 to 1.5 eV": 0.81}, "shares_at_the_fermi_level_percent": {"Hf 5d": 41, "Zr 4d": 16, "Ag 4d": 2, "the rest": 40}, "states_at_the_fermi_level_per_eV_per_atom_of_its_element": {"Hf 5d": 0.33, "Zr 4d": 0.38, "Ag 4d": 0.029}}, "ground_state": {"method": "r²SCAN", "program": "our DFT code", "energy_above_hull_meV_per_atom": 0, "magnetic_order": "none"}, "notes_on_the_results": {"notes": ["Within 1.5 eV of the Fermi level the density of states, per eV and atom and averaged over about 0.1 eV, is highest (1.36) at −1.05 eV. It stays above half of that from −1.83 to −0.63 eV, which reaches beyond those 1.5 eV. Within 1.5 eV of the Fermi level it is lowest (0.35) at −0.40 eV.", "The rest of the states lies in shells that aren't named, such as most elements' outer s, or in no orbital, as between the atoms. At the Fermi level it is so large that the named shells are a poor description. Most metals' empty p shells aren't projected on, so their neighbours' counts and shares take in part of that weight."]}, "run_times": {"this_property": ["Our DFT code, r²SCAN single point with density of states (6 atoms, 363 k-points, 2,400-point k-mesh for the density of states): 57 s on 4 vCPUs (AMD EPYC)."]}}